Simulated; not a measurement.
{"formula": "Zn2VN3", "space_group": "Cmc2_1", "property": "point defect", "of": {"defect": "Si on V's site"}, "method": {"name": "HSE06 supercell at one k-point, with the atoms held where r²SCAN left them after a search in PBEsol, and corrected for its size", "program": "VASP 6.6.1, with our DFT code for the band gap and the permittivities, and pydefect 0.10.1 for the correction", "known_error": "Only two deep acceptors' levels were checked, which were 0.06 and 0.13 eV deeper than measured; it binds localised holes less deeply than our study in r²SCAN, by up to 2 eV in the widest gaps."}, "notes": ["Charges from +1 to −1 were calculated, in a supercell of 72 atoms whose images lie 9.5 Å apart. There, at one mean-value k-point, away from Γ, VASP relaxed nine defect structures with PBEsol, and then, with r²SCAN, the best at each charge that the defect held. A relaxation stops, often at its first step in the second functional, once it is predicted to gain under 4 meV more in the first or 8 meV in the second, and that gain is counted. One that runs out of steps may have up to 50 meV left. The size correction (after Kumagai and Oba) uses a static permittivity of 14.6 to 17.3 by axis.", "Only the nearest neighbours are listed, so longer bonds may be left out.", "The remaining notes are on the crystal's structure and ground state.", "The gap in r²SCAN is typically 20 to 30% too narrow, by our tests."], "caution": "Some of these results are doubtful; see the notes after them.", "structure": {"cell": {"a": 9.475, "b": 5.555, "c": 5.225}, "sites": [["Zn", "8b", 0.1665, 0.1642, 0], ["V", "4a", 0, 0.337, 0.4885], ["N", "4a", 0, 0.3548, 0.8453], ["N", "8b", 0.1524, 0.1803, 0.3869]], "relaxed_in": "r²SCAN", "starting_structure": "a calculated one from the Materials Project"}, "values": {"host_band_gap_eV": 2.35, "stable_charges": [0, -1], "further_charges_may_be_stable": true, "transition_levels": [{"charges": "0/-1", "above_valence_band_eV": 0.31, "below_conduction_band_eV": 2.04}]}, "ground_state": {"method": "r²SCAN", "program": "our DFT code", "energy_above_hull_meV_per_atom": 0, "magnetic_order": "none"}, "notes_on_the_results": {"notes": ["VASP then ran HSE06 on four of the defect's structures and on the perfect cell, with the atoms held. Those are the states that were stable in r²SCAN or might become so, and the hybrid hasn't tested any other charge. The valence-band top is the perfect cell's highest level, moved by r²SCAN's step from its k-point to the true top, and the gap of 2.3 eV is HSE06's by our DFT code.", "As the Fermi level rises through the gap, the defect's charge goes from 0 to −1. (0/−1) lies 0.31 eV above the valence-band top and 2.04 eV below the conduction-band bottom. No positive state was found to be stable in the gap (but no starting structure put a second hole into the first one's distortion).", "Counting from the valence-band top, the study from r²SCAN's energies, in the same gap, has (0/−1) at 0.34 eV. That study's energy at a charge of 0 isn't plain r²SCAN's, whose self-interaction tends to spread a carrier. The trapped hole's energy is taken from its orbital, as calculated in the same structure without that carrier.", "At a charge of −1, it has 4 N at 1.71 to 1.79 Å, where V had 4 N at 1.77 to 1.87 Å. At a charge of 0, with one unpaired electron and 36% of the atoms' spin on two N, it has 4 N at 1.72 to 1.77 Å, where V had 4 N at 1.77 to 1.87 Å.", "At a charge of −1, HSE06 leaves a force of 0.7 eV/Å, net of any in the perfect cell, on an atom, so that state might gain up to some tenths of an eV by relaxing. With self-interaction taken out, the study in r²SCAN traps a hole 0.34 eV from the valence-band top, at a charge of 0. Methods can differ by half an eV or more on such a carrier, even on one structure."]}, "run_times": {"this_property": ["Our DFT code, r²SCAN single point (12 atoms, 72 k-points): 14 s on 4 vCPUs (Intel Xeon).", "Our DFT code, HSE06 single point with band energies (12 atoms, 5×5×5 k-mesh, bands at 5 k-points): 86 s on 16 vCPUs (AMD EPYC).", "Our DFT code, r²SCAN single point with band energies (12 atoms, 126 k-points, bands at 4 k-points): 11 s on 4 vCPUs (Intel Xeon 6975P-C).", "Our DFT code, r²SCAN DFPT Γ-point phonons, permittivity and Born charges with their ground state (12 atoms, 5×5×5 k-mesh, further k-points of its own for the field's response): 2.1 min on 4 vCPUs (Intel Xeon 6975P-C).", "pydefect, finite-size charge corrections, 14 runs: 2 to 3 s each on 4 vCPUs, summing to 31 s.", "Its runs, timed or not, include those on the perfect crystal, and the semilocal search for the defect's structures."]}}